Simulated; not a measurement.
{"formula": "Y2(CN2)3", "space_group": "C2/m", "property": "band gap's change with temperature", "method": {"name": "the non-adiabatic theory of Allen, Heine and Cardona, with r²SCAN's electrons and harmonic phonons from displaced atoms in a supercell", "program": "VASP 6.6.1, with our DFT code for the Born charges and the electronic permittivity; UPET 0.3.1 for the learned potentials; phonopy 4.13.0 to test the phonons; and our own scripts for the force constants, the longest polar waves and Fröhlich's estimate", "known_error": "In our tests on tetrahedral group IV, III–V and II–VI semiconductors, 12 slopes near 300 K were typically 12% off measurement, mostly too gentle, and 15 zero-point shifts 40% off (most against the values in Miglio et al., arXiv:2011.12765), mostly too large in size, but other crystals may err far more: in LiH the method missed nearly all of the gap's measured fall from 0 to 300 K."}, "notes": ["Each shift, and each change of the cell, is from the static crystal, whose atoms are at rest. A band edge's shift is positive upward in energy. The edges' wave vectors are the ground state's, and a real or warm crystal may order its valleys otherwise. Excitons, spin–orbit coupling and the phonons' anharmonicity are left out.", "The phonons were calculated in one supercell, of 88 atoms and with one wave vector for its electrons, and interpolated to a mesh of 22×22×14, with a correction for longer polar waves.", "A broadening of the levels by 20 meV leaves the polar phonons' part of the slope unsure by about 20%, and usually too steep.", "Fröhlich's binding, αħω, is what the field of the polar phonons alone would give a carrier at its band edge, and is only for comparison. Its mass is the square of the mean of √m over directions and over the edge's bands, a polar phonon's energy from the edge.", "A band edge's k is in the reciprocal vectors of the cell that is given.", "The remaining notes are on the crystal's structure and ground state.", "The gap in r²SCAN is typically 20 to 30% too narrow, by our tests."], "caution": "Some of these results are doubtful; see the notes after them.", "values": {"slope_at_300_K_meV_per_K": null, "zero_point_shift_meV": null, "shift_at_300_K_meV": null, "change_from_0_to_300_K_meV": null, "band_gap_at_300_K_in_r²SCAN_eV": null, "by_vibrations_at_a_fixed_lattice": {"slope_at_300_K_meV_per_K": -0.59, "zero_point_shift_meV": -402, "shift_at_300_K_meV": -497}, "valence_edge_at_a_fixed_lattice": {"at": "the zone-boundary point k = (1, 0, 0)", "slope_at_300_K_meV_per_K": 0.48, "zero_point_shift_meV": 246, "shift_at_300_K_meV": 332}, "conduction_edge_at_a_fixed_lattice": {"at": "a point near k = (0.95, 0.45, 0)", "slope_at_300_K_meV_per_K": -0.1, "zero_point_shift_meV": -156, "shift_at_300_K_meV": -165}, "frohlich_coupling": {"hole": 3.9, "electron": 2.9}, "frohlich_binding_meV": {"hole": 222, "electron": 162}, "frohlich_mass_m_e": {"hole": 2.5, "electron": 1.3}, "mean_electronic_permittivity": 4.2, "mean_static_permittivity": 10.5, "mean_polar_phonon_meV": 59, "mean_phonon_meV": 74, "rms_displacement_along_one_axis_pm": {"C": {"0 K": 5.6, "300 K": 8.4}, "N": {"0 K": 6.1, "300 K": 9.5}, "Y": {"0 K": 3.6, "300 K": 7.3}}}, "structure": {"cell": {"a": 14.299, "b": 3.779, "c": 5.22, "beta": 95.95}, "sites": [["Y", "4i", 0.1342, 0, 0.5704], ["C", "2a", 0, 0, 0], ["C", "4i", 0.3284, 0, 0.9057], ["N", "4i", 0.0118, 0, 0.2354], ["N", "4i", 0.31, 0, 0.6682], ["N", "4i", 0.3434, 0, 0.1377]], "relaxed_in": "r²SCAN", "starting_structure": "a calculated one from the Materials Cloud three-dimensional crystals database, as copied in the data set Massive Atomic Diversity"}, "ground_state": {"method": "r²SCAN", "program": "our DFT code", "energy_above_hull_meV_per_atom": 0, "band_gap_eV": 2.78, "magnetic_order": "none"}, "notes_on_the_results": {"notes": ["The crystal distorts, or has imaginary modes at rest or under a slight strain, in the learned potential PET-OMAD, which relaxes the structure in place of DFT.", "The thermal expansion is left out, since in the learned potential PET-MAD, which relaxes the structure in place of DFT, the crystal's phonons, averaged over its pulls and pushes, have an imaginary mode of 72i cm⁻¹.", "It may be unstable, or turn so under a slight strain, but a potential can also invent such a mode.", "Without the expansion there are no totals, and the values at a fixed lattice aren't those of a real crystal.", "Halving that mesh moves the shifts at 0 and 300 K by 37 and 18 meV, and the slope by 0.13 meV/K, so they are rough.", "In VASP's runs for the vibrations, the gap between the wave vectors of the ground state's edges is 2.79 eV before any shift."]}, "run_times": {"this_property": ["Our DFT code, r²SCAN single point (11 atoms, 135 k-points): 9 s on 4 vCPUs (AMD EPYC).", "Our DFT code, r²SCAN DFPT permittivity and Born charges with their ground state (11 atoms, 135 k-points, 135-point k-mesh for the density and further k-points of its own for the field's response): 9 s on 16 vCPUs (Intel Xeon).", "The learned potential PET-OMAD, relaxation, and quasi-harmonic phonons in supercells (11-atom unit cell): 2.1 min on 4 vCPUs (AMD EPYC).", "The learned potential PET-MAD, relaxation, and quasi-harmonic phonons in supercells (11-atom unit cell): 3.0 min on 4 vCPUs (AMD EPYC).", "Our DFT code, r²SCAN single point with band energies, 2 runs (11 atoms, 72 k-points): 6 s (bands at 10 k-points) and 6 s (bands at 1 k-point) on 4 vCPUs (AMD EPYC)."]}}